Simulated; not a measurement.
{"formula": "PdCu5Ge2", "space_group": "Pbam", "property": "orbital make-up of the electronic states", "method": {"name": "r²SCAN, with Löwdin's projections of the states", "program": "our DFT code", "known_error": "In our tests on 61 crystals, our DFT code and VASP agreed within 0.05 eV on a centre and 1 point on a share nine times in ten, but another choice of orbitals often changes a share by 10 to 60% of itself, and typically moves a centre by 0.1 eV, or by 0.3 for an early metal's d and 0.7 for a metal's p."}, "notes": ["Our DFT code projects the states on free atoms' orbitals, made orthogonal by Löwdin's method, and our own script averages over energy, so counts and shares are approximate.", "A shell's centre is the mean energy of the middle 80% of its filled states, over all its element's atoms, and its marks are the means around their 10% and 90% points. Its count includes its share of the bonds, so a formally empty shell has one too.", "Energies are from the Fermi level, and states are counted down to −12 eV, or −17 for Ge 4s and Ge 4p. A shell may have gaps between its marks, so its centre is a mean and needn't be a level. Weight in a distant band can pull a mark far out, and the centre too.", "Densities of states are of both spins, and are converged to about 5%, except beside narrow peaks and in dips. Those at the Fermi level are averaged over about 0.1 eV, so beside a steep edge they take in its tail.", "The rest of the states lies in shells that aren't named, such as most elements' outer s, or in no orbital, as between the atoms. Most metals' empty p shells aren't projected on, so their neighbours' counts and shares take in part of that weight."], "values": {"filled_shells": {"Pd 4d": {"electrons_per_atom": 9.3, "centre_eV": -3.65, "lower_mark_eV": -5.7, "upper_mark_eV": -1.7}, "Cu 3d": {"electrons_per_atom": 9.7, "centre_eV": -3.25, "lower_mark_eV": -4.7, "upper_mark_eV": -2.1}, "Ge 4s": {"electrons_per_atom": 1.6, "centre_eV": -9.1, "lower_mark_eV": -11.4, "upper_mark_eV": -1.9}, "Ge 4p": {"electrons_per_atom": 3.2, "centre_eV": -4.27, "lower_mark_eV": -7.1, "upper_mark_eV": -0.5}}, "states_at_the_fermi_level_per_eV_per_atom": 0.33, "mean_states_per_eV_per_atom_in_ranges_from_the_fermi_level": {"−1.5 to 0 eV": 0.4, "−0.3 to 0 eV": 0.39, "0 to 0.3 eV": 0.3, "0 to 1.5 eV": 0.28}, "shares_at_the_fermi_level_percent": {"Ge 4p": 40, "Cu 3d": 23, "Pd 4d": 10, "Ge 4s": 6, "the rest": 21}, "states_at_the_fermi_level_per_eV_per_atom_of_its_element": {"Pd 4d": 0.26, "Cu 3d": 0.12, "Ge 4s": 0.082, "Ge 4p": 0.52}}, "structure": {"cell": {"a": 5.288, "b": 10.54, "c": 3.679}, "sites": [["Pd", "2a", 0, 0, 0], ["Cu", "2c", 0, 0.5, 0], ["Cu", "4g", 0.0077, 0.2538, 0], ["Cu", "4h", 0.2368, 0.6315, 0.5], ["Ge", "4h", 0.2488, 0.876, 0.5]], "relaxed_in": "r²SCAN", "starting_structure": "a calculated one from the Alexandria database"}, "ground_state": {"method": "r²SCAN", "program": "our DFT code", "energy_above_hull_meV_per_atom": 61, "magnetic_order": "none"}, "notes_on_the_results": {"notes": ["Within 1.5 eV of the Fermi level the density of states, per eV and atom and averaged over about 0.1 eV, is highest (0.56) at −1.00 eV. It stays above half of that from −1.28 to +0.68 eV. Within 1.5 eV of the Fermi level it is lowest (0.13) at the lower end of that range."]}, "run_times": {"this_property": ["Our DFT code, r²SCAN single point with density of states (16 atoms, 280 k-points, 1,638-point k-mesh for the density of states): 96 s on 16 vCPUs (Intel Xeon)."]}}